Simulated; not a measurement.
{"formula": "Mg2Ga2SeS4", "space_group": "P-3m1", "property": "relaxed structure and formation energy", "method": {"name": "r²SCAN+rVV10", "program": "dft", "known_error": "On layered crystals in our tests, it missed measured formation enthalpies by 0.08 eV per atom and volumes by 1.9% on average. Its competing phases and elements may have used any of our builds. Put on one zero, their energies agreed within 0.13 meV per atom in nine of ten, but about one magnetic run in fifty ended in another state."}, "notes": ["The hull is built from a list of measured and predicted phases of these elements, in the same method. Most of those were relaxed by a learned potential and then loosely by DFT, which in a few left the potential's cell as it was.", "A label such as S1 counts that element's sites, in the structure's order.", "The formation energy is relative to hcp Mg, α-Ga, trigonal Se and orthorhombic S₈.", "Our list of phases has no other structure of this formula, so none was compared."], "caution": "Some of these results are doubtful; see the notes after them.", "structure": {"cell": {"a": 3.734, "c": 15.343}, "sites": [["Mg", "2d", "1/3", "2/3", 0.1056], ["Ga", "2d", "1/3", "2/3", 0.6661], ["Se", "1a", 0, 0, 0], ["S", "2d", "1/3", "2/3", 0.3971], ["S", "2d", "1/3", "2/3", 0.8084]], "relaxed_in": "r²SCAN+rVV10", "before_relaxation": {"source": "a calculated one, made by putting other elements into a structure from the Materials Project or the Crystallography Open Database and relaxing it with the learned potential PET-OMat", "space_group": "P-3m1", "cell": {"a": 3.778, "c": 16.24}, "sites": [["Mg", "2d", "1/3", "2/3", 0.1015], ["Ga", "2d", "1/3", "2/3", 0.6817], ["Se", "1a", 0, 0, 0], ["S", "2d", "1/3", "2/3", 0.3797], ["S", "2d", "1/3", "2/3", 0.8179]]}}, "values": {"formation_energy_eV_per_atom": -1.162, "energy_above_hull_meV_per_atom": 42, "cohesive_energy_eV_per_atom": 3.91, "band_gap_eV": 0.89, "gap_is_direct": true, "least_direct_gap_eV": 0.89, "density_g_per_cm3": 3.54, "volume_Å3_per_atom": 20.59, "magnetic_order": "none", "dimensions_of_bonding": 2, "is_polar": false, "nearest_neighbours_Å": {"Ga–S": 2.18, "Mg–S": 2.53, "Mg–Se": 2.7}, "neighbours": {"Mg": "3 S at 2.53 Å and 3 Se at 2.70 Å [MgS₃Se₃ octahedron, angles 88 to 95°]", "Ga": "4 S (1 at 2.18 and 3 at 2.36 Å) [GaS₄ tetrahedron, angles 104 to 114°]", "Se": "6 Mg at 2.70 Å", "S1": "3 Ga at 2.36 Å", "S2": "1 Ga at 2.18 Å and 3 Mg at 2.53 Å"}, "shortest_distances_of_other_pairs_Å": {"Mg–Mg": 3.73, "Ga–Ga": 3.73}, "lowest_mixture_of_other_formulas": [{"formula": "Mg3Ga4Se4S5", "space_group": "P-3m1", "share_of_atoms": 0.444, "formation_energy_eV_per_atom": -1.119, "structure_is_from": "our own calculations"}, {"formula": "MgGa2S4", "space_group": "C2/c", "share_of_atoms": 0.389, "formation_energy_eV_per_atom": -1.089, "structure_is_from": "the Materials Project"}, {"formula": "MgS", "space_group": "Fm-3m", "share_of_atoms": 0.167, "formation_energy_eV_per_atom": -1.699, "structure_is_from": "the Materials Project"}], "energy_above_that_mixture_meV_per_atom": 42}, "notes_on_the_results": {"notes": ["DFT reaches this structure both by itself and after a learned potential has taken the relaxation's first steps. No distortion of lower symmetry was looked for, except any that an order of spins or orbitals brings, so the crystal may be unstable against one.", "Through its 3 Se and 3 S, Mg shares edges with 9 Mg, and corners with 3 Mg (Mg–Se–Mg 180°) and 3 Ga. Through its 4 S, Ga shares corners with 3 Mg and 6 Ga (Ga–S–Ga 104°).", "The strongest bonds, judged by their lengths, form layers, and the shortest contact between those is S–S at 3.82 Å.", "No moments survive from a start with parallel spins.", "The band gap is direct, at Γ.", "At its size, the gap in r²SCAN+rVV10 is typically 20 to 40% too narrow, by our tests, and can be under half the real one."]}, "run_times": {"relaxation_and_ground_state": ["The learned potential PET-MAD, first guess at the structure, which DFT may not use (9 atoms): 14 s on 4 vCPUs (AMD EPYC).", "r²SCAN+rVV10 single point, 2 runs (9 atoms, 72 k-points, spin-polarised): 7 s each on 4 vCPUs (AMD EPYC 9R45).", "r²SCAN+rVV10 relaxation, 3 runs (9 atoms): from 8 s (300 k-points, 2 steps) to 13 s (72 k-points, 7 steps) on 4 vCPUs, summing to 34 s.", "r²SCAN+rVV10 single point with band energies, 2 runs (9 atoms, 144 k-points): 7 s (bands at 95 k-points) and 8 s (bands at 4 k-points) on 4 vCPUs.", "Together these used 5.1 vCPU-minutes."]}}